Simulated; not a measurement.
{"formula": "CN", "space_group": "Pnnm", "property": "Seebeck coefficient against doping and temperature", "of": {"carriers": "electrons"}, "method": {"name": "Boltzmann equation at a constant relaxation time, on r²SCAN's bands with spin–orbit coupling", "program": "The DFT code and BoltzTraP2 26.3.1", "known_error": "In our only tests with gaps over 1 eV in r²SCAN, on three oxides and TiCoSb, whose gaps reach 2.2 eV, it fell short of all 14 measured coefficients, typically by a third."}, "notes": ["BoltzTraP2 interpolated the bands from 489 k-points that symmetry leaves distinct, and misses further points near the edges by about 1 meV.", "Each mass is that of one parabolic band with as many electrons and the same conductivity or Seebeck coefficient.", "The values without an axis are for grains of all orientations side by side.", "While one sign of carrier conducts, the coefficient depends on how the relaxation time changes with energy, and not on its length. The second set of values has scattering in proportion to the density of states, which in doped crystals missed measurements by more, nearly always falling short, and sometimes had the wrong sign.", "Doping only moves the Fermi level in the static crystal's bands, which is crude at 10²¹ per cm³. Phonon drag and polarons are left out, and whether the crystal can be so doped or so heated isn't calculated.", "The remaining notes are on the crystal's structure and ground state.", "The gap in r²SCAN is typically 20 to 30% too narrow, by our tests."], "caution": "Some of these results are doubtful; see the notes after them.", "values": {"net_doping_per_cm3": [1e+18, 1e+19, 1e+20, 1e+21], "seebeck_coefficient_microvolt_per_K": {"300 K": [-623, -425, -229, -67], "600 K": [-698, -500, -303, -120], "900 K": [-744, -546, -348, -160]}, "seebeck_coefficient_with_scattering_by_density_of_states_microvolt_per_K": {"300 K": [-593, -396, -204, -52], "600 K": [-670, -472, -275, -95], "900 K": [-710, -512, -314, -124]}, "seebeck_coefficient_by_axis_microvolt_per_K": {"a": {"300 K": [-643, -445, -249, -81], "600 K": [-722, -524, -326, -138], "900 K": [-769, -570, -372, -180]}, "b": {"300 K": [-617, -419, -224, -62], "600 K": [-690, -492, -294, -111], "900 K": [-732, -534, -336, -146]}, "c": {"300 K": [-626, -428, -232, -70], "600 K": [-703, -505, -308, -126], "900 K": [-753, -555, -358, -171]}}, "conductivity_over_relaxation_time_1e18_per_ohm_m_s": {"300 K": [0.028, 0.28, 2.8, 29], "600 K": [0.028, 0.28, 2.8, 28], "900 K": [0.028, 0.28, 2.8, 28]}, "conductivity_over_relaxation_time_by_axis_1e18_per_ohm_m_s": {"a": {"300 K": [0.0088, 0.088, 0.92, 12], "600 K": [0.011, 0.11, 1.1, 12], "900 K": [0.012, 0.12, 1.2, 13]}, "b": {"300 K": [0.049, 0.49, 4.9, 45], "600 K": [0.047, 0.47, 4.6, 43], "900 K": [0.044, 0.44, 4.4, 41]}, "c": {"300 K": [0.027, 0.27, 2.7, 29], "600 K": [0.028, 0.28, 2.8, 29], "900 K": [0.029, 0.29, 2.9, 29]}}, "fermi_level_above_the_conduction_band_bottom_eV": {"300 K": [-0.13, -0.06, 0.0, 0.13], "600 K": [-0.3, -0.18, -0.06, 0.12], "900 K": [-0.49, -0.31, -0.13, 0.1]}, "conductivity_mass_in_electron_masses": {"300 K": [1.0, 1.0, 0.99, 0.99], "600 K": [0.99, 0.99, 0.99, 1.0], "900 K": [1.0, 1.0, 1.0, 1.0]}, "seebeck_mass_in_electron_masses": {"300 K": [2.7, 2.7, 2.7, 2.3], "600 K": [2.4, 2.4, 2.4, 2.2], "900 K": [2.3, 2.3, 2.3, 2.2]}, "highest_power_factor_over_relaxation_time_1e10_W_per_m_K2_s": {"300 K": 17, "600 K": 42, "900 K": 71}, "doping_at_that_power_factor_per_cm3": {"300 K": 3e+20, "600 K": 7e+20, "900 K": 1e+21}, "seebeck_coefficient_at_that_power_factor_microvolt_per_K": {"300 K": -147, "600 K": -150, "900 K": -160}, "gap_of_these_bands_eV": 4.13}, "structure": {"cell": {"a": 3.933, "b": 5.293, "c": 2.363}, "sites": [["C", "4g", 0.0493, 0.1458, 0], ["N", "4g", 0.2572, 0.6917, 0]], "relaxed_in": "r²SCAN", "starting_structure": "a calculated one from the Materials Cloud three-dimensional crystals database, as copied in the data set Massive Atomic Diversity"}, "ground_state": {"method": "r²SCAN", "program": "dft", "energy_above_hull_meV_per_atom": 405, "magnetic_order": "none"}, "notes_on_the_results": {"notes": ["The bands have a gap of 4.13 eV, against a gap of 4.13 eV without spin–orbit coupling.", "Within 0.3 eV of their bottom, the conduction bands have minima at the zone-boundary point k = (0, 0.5, 0.5) (one valley, shared by 2 bands). Here k is in the reciprocal axes of the conventional cell. Valleys with a barrier of under 15 meV between them count as one.", "The highest power factor is sought among the dopings of 10¹⁷ to 10²¹ per cm³ that give the coefficient the carriers' own sign, and leave the Fermi level within 0.5 eV of the gap. At 900 K it is still rising at one of those limits."]}, "run_times": {"this_property": ["r²SCAN+SOC single point with band energies, 3 runs (8 atoms, 168 k-points): from 8 s (bands at 204 k-points) to 11 s (bands at 181 k-points) on 16 vCPUs (Intel Xeon), summing to 28 s.", "BoltzTraP2, band interpolation and Boltzmann transport (8 atoms, 5 bands, 489 irreducible k-points): 12 s on 4 vCPUs (Intel Xeon).", "BoltzTraP2, band interpolation and search for valleys (8 atoms, 5 bands, 489 irreducible k-points): 7 s on 4 vCPUs (Intel Xeon).", "Together these used 8.7 vCPU-minutes."]}}